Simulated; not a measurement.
{"formula": "Ba(SeH)I", "space_group": "C2/m", "property": "effective masses", "method": {"name": "r²SCAN+rVV10 without spin–orbit coupling or phonons, as the bare bands' conductivity masses, averaged over each edge's carriers at 300 K", "program": "The DFT code and BoltzTraP2 26.3.1", "known_error": "We have no test on bands as narrow as its holes', whose masses depend strongly on the functional, and whose real carriers often hop as small polarons, while in our tests the electrons' masses of 12 semiconductors were 8% off HSE06's."}, "notes": ["A carrier's mass is the harmonic mean over directions.", "The distance to the next band is the least at one k-point, among the states within 0.1 eV of the edge.", "Spin–orbit coupling on its heavy atoms can change the masses markedly.", "Coordinates of k are in the reciprocal axes of the conventional cell.", "The remaining notes are on the crystal's structure and ground state.", "The gap in r²SCAN+rVV10 is typically 20 to 30% too narrow, by our tests."], "caution": "Some of these results are doubtful; see the notes after them.", "values": {"electron_mass_mₑ": 0.93, "electron_masses_by_direction_mₑ": {"at 3° from c": 0.68, "along b": 0.87, "at 3° from the normal to the bc plane": 1.6}, "electron_density_of_states_mass_mₑ": 2.2, "effective_density_of_conduction_states_at_300_K_per_cm3": 8.3e+19, "conduction_bottom_at": "zone-boundary point k = (0.5, 0.5, −0.5)", "distance_to_the_next_conduction_band_eV": 0.37, "hole_mass_mₑ": 4.1, "hole_masses_by_direction_mₑ": {"along b": 1.9, "at 3° from the normal to the ab plane": 8.0, "at 3° from a": 11}, "hole_density_of_states_mass_mₑ": 6.0, "effective_density_of_valence_states_at_300_K_per_cm3": 3.7e+20, "valence_top_at": "near k = (0.23, 0, −0.48)", "distance_to_the_next_valence_band_eV": 0.15}, "structure": {"cell": {"a": 11.954, "b": 5.282, "c": 9.048, "beta": 104.27}, "sites": [["Ba", "4i", 0.1974, 0, 0.2398], ["H", "4i", 0.4885, 0, 0.6161], ["Se", "4i", 0.363, 0, 0.5911], ["I", "4i", 0.1168, 0, 0.8403]], "relaxed_in": "r²SCAN+rVV10", "starting_structure": "a calculated one, made by putting other elements into a structure from the Materials Project or the Crystallography Open Database and relaxing it with the learned potential PET-OMat"}, "ground_state": {"method": "r²SCAN+rVV10", "program": "dft", "energy_above_hull_meV_per_atom": 48, "magnetic_order": "none"}, "notes_on_the_results": {"notes": ["HSE06 puts the valence top at zone-boundary point k = (0, 0, 0.5), so the holes' masses may differ from these.", "With spin–orbit coupling the valence top is at Γ, so the holes' masses may differ from these."]}, "run_times": {"this_property": ["r²SCAN+rVV10 single point with band energies, 2 runs (8 atoms, 30 k-points): 7 s (bands at 1 k-point) and 21 s (bands at 58 k-points) on 4 vCPUs (Intel Xeon).", "r²SCAN+rVV10 single point with band energies, 4 runs (8 atoms, 30 k-points): from 12 s (bands at 263 k-points) to 22 s (bands at 320 k-points) on 16 vCPUs (Intel Xeon), summing to 65 s.", "BoltzTraP2, band interpolation and Boltzmann transport (8 atoms, 5 bands, 572 irreducible k-points): 5 s on 4 vCPUs (Intel Xeon).", "Together these used 20 vCPU-minutes."]}}